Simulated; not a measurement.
{"formula": "SrAgZnGa2", "space_group": "I-4m2", "property": "relaxed structure and formation energy", "method": {"name": "r²SCAN", "program": "dft", "known_error": "On alloys and other crystals with few anions or none in our tests, it missed measured formation enthalpies by 0.05 eV per atom and volumes by 1.5% on average. Its competing phases and elements may have used any of our builds. Put on one zero, their energies agreed within 0.13 meV per atom in nine of ten, but about one magnetic run in fifty ended in another state."}, "notes": ["A learned potential took the relaxation's first steps, and DFT finished it. No distortion of lower symmetry was looked for, except any that an order of spins or orbitals brings, so the crystal may be unstable against one.", "The hull is built from a list of measured and predicted phases of these elements, in the same method. Most of those were relaxed by a learned potential and then loosely by DFT, which in a few left the potential's cell as it was.", "In our tests the cohesive energies of 22 transition metals missed by 0.4 eV per atom on average, and a compound carries its elements' errors in proportion.", "The states at the Fermi level are averaged over about 0.1 eV.", "The formation energy is relative to fcc Sr (ferromagnetic in r²SCAN, unlike the real metal; the moments lower that metal by about 8 meV per Sr atom), fcc Ag, hcp Zn and α-Ga.", "Our list of phases has no other structure of this formula, so none was compared."], "values": {"formation_energy_eV_per_atom": -0.369, "energy_above_hull_meV_per_atom": 22, "cohesive_energy_eV_per_atom": 2.73, "band_gap_eV": 0.0, "states_at_fermi_level_per_eV_per_atom": 0.44, "unenhanced_sommerfeld_coefficient_mJ_per_K2_per_mol_of_atoms": 1.03, "density_g_per_cm3": 6.32, "volume_Å3_per_atom": 21.05, "magnetic_order": "none", "dimensions_of_bonding": 3, "is_polar": false, "nearest_neighbours_Å": {"Ga–Ga": 2.56, "Ag–Ga": 2.61, "Zn–Ga": 2.61, "Sr–Ga": 3.41}, "neighbours": {"Sr": "8 Ga at 3.41 Å, 4 Ag at 3.46 Å and 4 Zn at 3.46 Å", "Ag": "4 Ga at 2.61 Å, 4 Zn at 3.16 Å and 4 Sr at 3.46 Å [distorted cuboctahedron]", "Zn": "4 Ga at 2.61 Å, 4 Ag at 3.16 Å and 4 Sr at 3.46 Å [distorted cuboctahedron]", "Ga": "1 Ga at 2.56 Å, 2 Ag at 2.61 Å, 2 Zn at 2.61 Å and 4 Sr at 3.41 Å"}, "lowest_mixture_of_other_formulas": [{"formula": "SrGa2", "space_group": "P6/mmm", "share_of_atoms": 0.348, "formation_energy_eV_per_atom": -0.602, "structure_is_from": "the Materials Project"}, {"formula": "SrAgGa3", "space_group": "I-4m2", "share_of_atoms": 0.28, "formation_energy_eV_per_atom": -0.428, "structure_is_by_analogy": true}, {"formula": "SrAg8Zn4", "space_group": "I4/mmm", "share_of_atoms": 0.234, "formation_energy_eV_per_atom": -0.135, "structure_is_from": "OQMD"}, {"formula": "Sr4Zn51", "space_group": "R-3", "share_of_atoms": 0.138, "formation_energy_eV_per_atom": -0.219, "structure_is_from": "the Materials Project"}], "energy_above_that_mixture_meV_per_atom": 22}, "structure": {"cell": {"a": 4.464, "c": 10.564}, "sites": [["Sr", "2a", 0, 0, 0], ["Ag", "2c", 0, 0.5, 0.25], ["Zn", "2d", 0, 0.5, 0.75], ["Ga", "4e", 0, 0, 0.3788]], "relaxed_in": "r²SCAN", "before_relaxation": {"source": "a calculated one from the Open Quantum Materials Database", "space_group": "I-4m2", "cell": {"a": 4.455, "c": 10.871}, "sites": [["Sr", "2a", 0, 0, 0], ["Ag", "2c", 0, 0.5, 0.25], ["Zn", "2d", 0, 0.5, 0.75], ["Ga", "4e", 0, 0, 0.3812]]}}, "notes_on_the_results": {"notes": ["No lower state came from starting with parallel spins."]}, "run_times": {"relaxation_and_ground_state": ["The learned potential PET-MAD, first guess at the structure, which DFT may not use (5 atoms): 11 s on 4 vCPUs (AMD EPYC).", "r²SCAN single point, 5 runs (5 atoms): from 7 s (288 k-points, light settings) to 15 s (864 k-points) on 4 vCPUs (AMD EPYC), summing to 53 s.", "r²SCAN relaxation (5 atoms, 400 k-points, 5 steps): 18 s on 4 vCPUs (AMD EPYC).", "r²SCAN single point with band energies (5 atoms, 512 k-points, bands at 199 k-points): 24 s on 4 vCPUs (AMD EPYC).", "Together these used 7.1 vCPU-minutes."]}}